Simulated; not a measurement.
{"formula": "BaMg2S3", "space_group": "Immm", "property": "electronic permittivity and Born charges", "method": {"name": "HSE06 perturbation theory, with the ions held, on the structure from r²SCAN", "program": "dft", "known_error": "In our tests of HSE06 on 19 crystals without moments, the electronic permittivity was typically 2% from the measured one, and at worst 35% too low."}, "notes": ["The indices and the reflectance, at normal incidence, hold well below the gap and above the vibrations, and the polarisability is by Clausius and Mossotti's relation. A single permittivity is a mean over directions, and the single index and the reflectance follow from the mean electronic permittivity. The principal indices are listed lowest first, and the birefringence is their spread.", "Tensors have x along a and y in the plane of a and b, and a Born tensor is that of the atom at its site's listed position, with a row for each direction of the field. An element's sites are numbered in the structure's order.", "The structure's stability wasn't tested in HSE06.", "The remaining notes are on the crystal's structure and ground state.", "The gap in r²SCAN is typically 20 to 30% too narrow, by our tests."], "values": {"electronic_permittivity": 4.57, "refractive_index": 2.14, "principal_refractive_indices": [2.113, 2.123, 2.174], "birefringence": 0.062, "reflectance_below_the_gap": 0.131, "electronic_polarisability_Å3_per_formula_unit": 18.0, "electronic_permittivity_tensor": [[4.46, 0, 0], [0, 4.73, 0], [0, 0, 4.51]], "born_charges_e": [{"site": "Ba", "mean": 2.82, "tensor": [[2.99, 0, 0], [0, 2.72, 0], [0, 0, 2.74]]}, {"site": "Mg", "mean": 2.09, "tensor": [[1.83, 0, 0], [0, 2.38, 0], [0, 0, 2.07]]}, {"site": "S1", "mean": -2.38, "tensor": [[-1.94, 0, 0], [0, -2.52, 0], [0, 0, -2.69]]}, {"site": "S2", "mean": -2.31, "tensor": [[-2.35, 0, 0], [0, -2.48, 0], [0, 0, -2.1]]}]}, "structure": {"cell": {"a": 4.102, "b": 5.214, "c": 12.988}, "sites": [["Ba", "2a", 0, 0, 0], ["Mg", "4i", 0, 0, 0.3098], ["S", "2c", 0.5, 0.5, 0], ["S", "4j", 0.5, 0, 0.1996]], "relaxed_in": "r²SCAN", "starting_structure": "a calculated one from the Alexandria database"}, "ground_state": {"method": "r²SCAN", "program": "dft", "energy_above_hull_meV_per_atom": 23, "magnetic_order": "none"}, "run_times": {"this_property": ["HSE06 single point (6 atoms, 36 k-points): 9 s on 16 vCPUs (AMD EPYC).", "HSE06 DFPT permittivity and Born charges with their ground state (6 atoms, 36 k-points, 144-point k-mesh for the field's response in a reduced basis, 400-point k-mesh for the sum of the electric susceptibility, 18-point k-mesh for the exact exchange in that response): 11 min on 16 vCPUs (AMD EPYC).", "Together these used 3.0 vCPU-hours."]}}